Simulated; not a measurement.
{"material": "amorphous Ta₀.₇Sr₀.₃O₂.₀₅ on Ge", "family": "amorphous insulators on silicon, germanium and other cubic channels", "design": {"channel": "Ge", "host": "Ta", "guest": "Sr", "share": 0.3, "nitrogen": 0}, "what": "one cell of amorphous Ta₀.₇Sr₀.₃O₂.₀₅", "formula": "Sr10Ta22O65", "method": "Quenched from the melt with the learned potential PET-MAD, which also gave the vibrations, and relaxed with its cell in r²SCAN (our DFT code). The gap with vibrations is from one snapshot, so its difference from the gap at rest is noisy. A gap is at Γ. It passes over one filled level for every 20 anions, and up to as many empty ones that are spread over fewer than ten atoms. The optical permittivity is from r²SCAN in VASP.", "check_against_measurements": {"summary": "This method failed its check, against internal photoemission from one group on 12 channels and photoemission from seven groups on silicon. Between channels, a change in the insulator's conduction edge over the channel's valence edge was 0.68 eV off (root mean square), where 0.5 was allowed and predicting no change gives 0.70. A change of insulator was 0.69 eV off for electrons, against 0.64, and 0.87 for holes, against 0.92. Without silica, both were about twice as far off as predicting no change. Against internal photoemission, the conduction edges of insulators other than silica lay 0.5 eV too low on silicon, on average, and 0.5 eV too high on germanium. Barriers for holes were 0.7 eV too high on average, and Al₂O₃'s and HfO₂'s on silicon 0.9 to 2.3 eV too high. Nine of the alloy channels weren't compared, SiGe among them. The channel's gap, which the barrier for electrons subtracts, is unchecked, as are the density, the permittivity and the bonds.", "properties": {}}, "caveats": ["By our own rule, a cell is partly crystallised if its cations' strongest Bragg peak is over half a perfect crystal's. Glassy ones have 0.15 to 0.4 of it, and some lie between.", "The hybrid's gaps of these glasses can miss those of real films by about 2 eV either way. Silica's is 9.9 eV against a measured 8.9 (Afanas'ev and Stesmans, 2000)."], "quench_ps": 14.1, "partly_crystallised": false, "density_g_cm3": 6.242, "optical_permittivity_zz": 3.428, "gap_ev": {"r2scan": 4.138, "hse06": 5.222, "dielectric_dependent_pbe0": 6.381, "dielectric_dependent_pbe0_with_vibrations": 6.132}, "cations": {"Sr": {"anions_around": 6.1, "median_bond_angstrom": 2.557}, "Ta": {"anions_around": 5.591, "median_bond_angstrom": 1.971}}, "largest_force_left_ev_angstrom": 0.034, "structure_from_learned_potential": {"lattice_angstrom": [[11.619, 0.0, 0.0], [0.0, 11.619, 0.0], [0.0, 0.0, 11.619]], "sites_fractional": [["O", 0.6651, 0.7608, 0.6448], ["Sr", 0.9887, 0.546, 0.8973], ["O", 0.3052, 0.5772, 0.7317], ["O", 0.7699, 0.1743, 0.722], ["Ta", 0.5056, 0.6673, 0.922], ["O", 0.4693, 0.5441, 0.3545], ["O", 0.509, 0.322, 0.0912], ["Ta", 0.2828, 0.8609, 0.3388], ["O", 0.5206, 0.1063, 0.8869], ["O", 0.5942, 0.7236, 0.0389], ["O", 0.174, 0.2775, 0.8806], ["O", 0.4617, 0.9306, 0.0126], ["O", 0.794, 0.5177, 0.7805], ["O", 0.9356, 0.7486, 0.8795], ["Sr", 0.5557, 0.0605, 0.3611], ["Ta", 0.2744, 0.7361, 0.7361], ["O", 0.9961, 0.2209, 0.6828], ["O", 0.1633, 0.743, 0.86], ["Ta", 0.8716, 0.1684, 0.5796], ["O", 0.4169, 0.5558, 0.9832], ["O", 0.6859, 0.4599, 0.118], ["O", 0.6556, 0.9353, 0.1758], ["Ta", 0.7819, 0.3537, 0.776], ["Ta", 0.1424, 0.2776, 0.7245], ["Ta", 0.2784, 0.0026, 0.6033], ["O", 0.2133, 0.9334, 0.9617], ["O", 0.2881, 0.5093, 0.4969], ["O", 0.0545, 0.4747, 0.5191], ["O", 0.8379, 0.5922, 0.561], ["O", 0.7404, 0.1686, 0.4746], ["O", 0.415, 0.9276, 0.2927], ["O", 0.4985, 0.2173, 0.6547], ["Ta", 0.8966, 0.4594, 0.4868], ["Sr", 0.4569, 0.3772, 0.5065], ["O", 0.2174, 0.9718, 0.449], ["O", 0.1324, 0.6685, 0.6434], ["Ta", 0.5444, 0.8718, 0.5972], ["O", 0.0712, 0.3577, 0.1137], ["O", 0.7008, 0.1665, 0.0391], ["Ta", 0.1823, 0.5145, 0.6215], ["Ta", 0.1683, 0.236, 0.0475], ["O", 0.3856, 0.7669, 0.8682], ["O", 0.912, 0.546, 0.106], ["O", 0.1952, 0.8748, 0.6621], ["O", 0.8324, 0.3196, 0.1906], ["Ta", 0.606, 0.0139, 0.0487], ["O", 0.2961, 0.3441, 0.0928], ["O", 0.7173, 0.9571, 0.9499], ["O", 0.7521, 0.66, 0.2443], ["O", 0.3531, 0.7145, 0.2417], ["Ta", 0.5951, 0.1461, 0.7501], ["Sr", 0.0544, 0.0231, 0.2123], ["Ta", 0.0687, 0.5027, 0.1795], ["O", 0.633, 0.3123, 0.8243], ["O", 0.0459, 0.1364, 0.039], ["Ta", 0.3863, 0.2297, 0.18], ["O", 0.2314, 0.1541, 0.182], ["Sr", 0.4106, 0.3617, 0.9091], ["Ta", 0.3231, 0.596, 0.3553], ["O", 0.2647, 0.3577, 0.6528], ["Sr", 0.5621, 0.7537, 0.2597], ["O", 0.8328, 0.3645, 0.6128], ["Ta", 0.6959, 0.6025, 0.6672], ["Sr", 0.9848, 0.8386, 0.6395], ["O", 0.4296, 0.9972, 0.5436], ["Ta", 0.8171, 0.2307, 0.3315], ["Sr", 0.8764, 0.1039, 0.9258], ["O", 0.4118, 0.2581, 0.3311], ["Sr", 0.2671, 0.7398, 0.0596], ["Ta", 0.6634, 0.2953, 0.1299], ["Ta", 0.3509, 0.0078, 0.9213], ["O", 0.2849, 0.7324, 0.4452], ["O", 0.3165, 0.1543, 0.9769], ["O", 0.5949, 0.6074, 0.8041], ["O", 0.2017, 0.5181, 0.2729], ["Ta", 0.0463, 0.862, 0.916], ["O", 0.9206, 0.0236, 0.5615], ["O", 0.8819, 0.3243, 0.8891], ["Ta", 0.8014, 0.5135, 0.2242], ["O", 0.4134, 0.7854, 0.6456], ["O", 0.2078, 0.1399, 0.6448], ["O", 0.3536, 0.9995, 0.7619], ["O", 0.9759, 0.9028, 0.0534], ["Sr", 0.7963, 0.7866, 0.0579], ["O", 0.4954, 0.1113, 0.1541], ["O", 0.8722, 0.0979, 0.2791], ["O", 0.1749, 0.8591, 0.2237], ["O", 0.6511, 0.2377, 0.2799], ["O", 0.6147, 0.9982, 0.6785], ["O", 0.9348, 0.2708, 0.4469], ["O", 0.1199, 0.5971, 0.0644], ["O", 0.0839, 0.4369, 0.7389], ["O", 0.5882, 0.8604, 0.4487], ["O", 0.6057, 0.5062, 0.5912], ["O", 0.0013, 0.9674, 0.8096], ["O", 0.7718, 0.4303, 0.3774], ["O", 0.9582, 0.5088, 0.3152]]}, "structure_after_r2scan": {"lattice_angstrom": [[11.586, -0.007, 0.574], [-0.007, 11.534, -0.205], [0.574, -0.205, 11.771]], "sites_fractional": [["O", 0.627, 0.7573, 0.6413], ["Sr", 0.0009, 0.544, 0.9031], ["O", 0.3146, 0.5712, 0.7043], ["O", 0.7693, 0.1836, 0.719], ["Ta", 0.5111, 0.7211, 0.9399], ["O", 0.4713, 0.5471, 0.3327], ["O", 0.5114, 0.3284, 0.1125], ["Ta", 0.2654, 0.8415, 0.3548], ["O", 0.539, 0.0864, 0.8919], ["O", 0.6224, 0.7234, 0.0407], ["O", 0.1669, 0.2811, 0.8728], ["O", 0.4849, 0.9001, 0.9972], ["O", 0.7726, 0.5281, 0.7805], ["O", 0.9484, 0.7444, 0.8807], ["Sr", 0.5422, 0.0547, 0.345], ["Ta", 0.2808, 0.7285, 0.7395], ["O", 0.0017, 0.2252, 0.6659], ["O", 0.1748, 0.7162, 0.8735], ["Ta", 0.8751, 0.1805, 0.5706], ["O", 0.4063, 0.6244, 0.0093], ["O", 0.6856, 0.4671, 0.1385], ["O", 0.6468, 0.9402, 0.1715], ["Ta", 0.7764, 0.3651, 0.7788], ["Ta", 0.1449, 0.2724, 0.717], ["Ta", 0.2897, 0.9836, 0.6215], ["O", 0.2274, 0.9217, 0.9558], ["O", 0.2864, 0.4892, 0.4792], ["O", 0.0477, 0.4942, 0.5206], ["O", 0.8187, 0.5961, 0.5618], ["O", 0.7386, 0.1816, 0.4833], ["O", 0.3999, 0.9149, 0.3117], ["O", 0.4994, 0.227, 0.6725], ["Ta", 0.8949, 0.4672, 0.4856], ["Sr", 0.455, 0.3662, 0.5068], ["O", 0.203, 0.9325, 0.4954], ["O", 0.1388, 0.6727, 0.6507], ["Ta", 0.542, 0.8857, 0.5845], ["O", 0.0724, 0.3347, 0.1162], ["O", 0.7003, 0.169, 0.0461], ["Ta", 0.1792, 0.5161, 0.6131], ["Ta", 0.1786, 0.2203, 0.0261], ["O", 0.3961, 0.7919, 0.8394], ["O", 0.921, 0.5392, 0.1145], ["O", 0.1921, 0.8782, 0.7225], ["O", 0.8283, 0.3216, 0.1928], ["Ta", 0.6155, 0.0128, 0.0417], ["O", 0.3028, 0.3327, 0.0733], ["O", 0.7424, 0.9569, 0.9516], ["O", 0.7557, 0.6684, 0.2544], ["O", 0.3348, 0.7101, 0.2425], ["Ta", 0.596, 0.1501, 0.7503], ["Sr", 0.0497, 0.0243, 0.2019], ["Ta", 0.0728, 0.4828, 0.1766], ["O", 0.6276, 0.316, 0.8386], ["O", 0.0536, 0.1219, 0.0234], ["Ta", 0.3763, 0.2266, 0.1769], ["O", 0.2258, 0.1498, 0.1705], ["Sr", 0.4462, 0.4217, 0.9418], ["Ta", 0.3172, 0.5768, 0.3426], ["O", 0.258, 0.3459, 0.6249], ["Sr", 0.555, 0.7445, 0.2554], ["O", 0.8361, 0.371, 0.6149], ["Ta", 0.6731, 0.6044, 0.6736], ["Sr", 0.0132, 0.8649, 0.6208], ["O", 0.4322, 0.0139, 0.5351], ["Ta", 0.8094, 0.2375, 0.3362], ["Sr", 0.8864, 0.1206, 0.9147], ["O", 0.3902, 0.2534, 0.3271], ["Sr", 0.2305, 0.7466, 0.079], ["Ta", 0.6647, 0.3006, 0.1444], ["Ta", 0.3717, 0.9839, 0.9087], ["O", 0.2573, 0.704, 0.4441], ["O", 0.316, 0.132, 0.9551], ["O", 0.5738, 0.6203, 0.8213], ["O", 0.2044, 0.4938, 0.2617], ["Ta", 0.0624, 0.8569, 0.8988], ["O", 0.9236, 0.0343, 0.5439], ["O", 0.8772, 0.3414, 0.8824], ["Ta", 0.8018, 0.5187, 0.2355], ["O", 0.3866, 0.8132, 0.6156], ["O", 0.2116, 0.1211, 0.6668], ["O", 0.3878, 0.0017, 0.7534], ["O", 0.011, 0.877, 0.053], ["Sr", 0.8146, 0.7914, 0.0644], ["O", 0.4801, 0.1022, 0.1416], ["O", 0.8628, 0.1022, 0.2754], ["O", 0.1519, 0.8616, 0.2593], ["O", 0.6414, 0.2419, 0.2919], ["O", 0.6215, 0.0075, 0.6603], ["O", 0.9347, 0.2805, 0.4341], ["O", 0.1348, 0.5676, 0.0587], ["O", 0.0871, 0.4391, 0.7339], ["O", 0.5989, 0.8681, 0.4385], ["O", 0.5903, 0.4969, 0.6094], ["O", 0.9956, 0.9663, 0.8138], ["O", 0.767, 0.4338, 0.3849], ["O", 0.958, 0.5109, 0.3189]]}, "run_times": ["r²SCAN and HSE06 on the channel's crystal in our DFT code (8 atoms): 44 s on 16 vCPUs (Intel Xeon).", "melt, quench and vibrations of the glass with PET-MAD, 6 runs (97 atoms): 880 to 2,720 s each on 4 vCPUs (AMD EPYC, Intel Xeon).", "r²SCAN relaxation of the glass in our DFT code, 6 runs (97 atoms): 278 to 784 s each on 16 vCPUs (AMD EPYC, Intel Xeon).", "levels of the glass in our DFT code, once with HSE06 and twice with dielectric-dependent PBE0, 6 runs (97 atoms): 227 to 385 s each on 16 vCPUs (AMD EPYC, Intel Xeon).", "melt and quench of the insulator on the channel with PET-MAD, 10 runs (226 atoms): 531 to 2,724 s each on 16 vCPUs (AMD EPYC, Intel Xeon).", "r²SCAN relaxation of the stack in our DFT code, 10 runs (226 atoms): 193 to 867 s each on 16 vCPUs (AMD EPYC, Intel Xeon)."]}